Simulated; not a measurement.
{"fragment": "Ti(CH3C(CH2)CH3)(CH3)Cl2", "formula": "TiC5H11Cl2", "face": "γ-TiAl(110)", "about": "Part of a network of reactions for the thermal atomic layer deposition of TiAl on itself. The slab was cut from the crystal at rev-vdW-DF2's lattice (a = 2.808, c = 4.064 Å), and is 8.4 Å thick, with its lowest 57% of atoms held and Al outermost. Its indices are those of the usual four-atom cell, whose a is √2 times that one. In rev-vdW-DF2 it had the lowest surface energy, by only 1 to 3%, of 8 endings of 5 low-index faces that aren't polar, each in its smallest cell, at chemical potentials midway between those of the film's equilibria with its two neighbouring solids. In rev-vdW-DF2's tests of this slab with Cl, CO and an adatom, a finer k-mesh than the energies' moved an energy of adsorption by up to 0.02 eV (1.3%), a wider cell (where the site was the same) by 0.02 eV (1.4%), and more held layers by 0.09 eV (6.0%), where the percentages are of those energies' mean size. The film is taken to be this form of the crystal, though it may grow in another, or be amorphous. The clean slab has no moment in rev-vdW-DF2, but r²SCAN+rVV10 has a magnetic state that is 5 meV an atom lower, which isn't used.", "method": "Plane-wave PAW DFT. rev-vdW-DF2 made the structures and vibrations, from starts that learned potentials proposed, and r²SCAN+rVV10, optB88-vdW and RPBE are single points on those structures. optB88-vdW is close kin to rev-vdW-DF2, so their agreement shows little, and RPBE has no dispersion, so it binds large fragments too weakly. A star marks what is adsorbed. Each fragment is alone in its cell on a clean face, where a film that grows is crowded and rough. Energies are electronic, with no zero-point energy unless they say so. The slab is Al48Ti36, with its lowest 48 atoms held, in a cell of 1.37 nm² by 27.5 Å, with a dipole correction. Its k-mesh is 2×2 shifted for structures and 3×3 for energies, which are extrapolated from a Gaussian smearing of 0.2 eV. Each energy had a search for lower electronic states. rev-vdW-DF2's also tested for a magnet, and the other methods have spin only where it found one. Free molecules and solids were relaxed in rev-vdW-DF2 too, in cells and meshes of their own, and each method has one cutoff for them and the slab. Atoms count as bonded within 1.22 times the sum of their covalent radii plus 0.1 Å, and hollows of different stacking aren't told apart. Wavenumbers are with the slab held still, so by the reduced mass the stretch of a bond to one of its atoms is too low, by up to about half where that atom is much the lighter.", "search": "The learned potential PET-MAD relaxed 112 starts, which were made by docking it at random sites. It then tried 96 changes to the lowest. Another learned potential relaxed 144 more starts. DFT relaxed 5 of the proposed structures.", "known_errors": ["Against 9 binding energies of H, O and small molecules on Ru, Rh and Ir, derived from measurements, the mean absolute error was 0.33 eV (29% of the mean size) in rev-vdW-DF2, 0.49 (43%) in r²SCAN+rVV10, 0.33 (29%) in optB88-vdW and 0.29 (25%) in RPBE. In rev-vdW-DF2, all of them were too strong. RPBE's error is mostly that of NH₃ and two alkanes, which it binds too weakly or not at all. In rev-vdW-DF2, 7 differences between them of over 0.2 eV (0.61 on average) were 25% off, and 100% had the right sign. So rev-vdW-DF2 missed our pass mark (0.2 eV and 25%, with differences under 50% off and 85% right in sign). Trends between faces are barely tested. No measured case had a halogen, a precursor or a large ligand, or was on Mo or a compound.", "In all 26 whole reactions that were checked against tabulated enthalpies (of metal halides, carbonyls and RuO₄), all four methods put the way from the gaseous precursor to the film too far uphill, by a mean 1.6 to 1.9 eV a molecule (47% to 57% of the mean size). Their spread doesn't show this error, and how it's shared among the steps is unknown.", "A random 75 early fragments were searched again, about three times as hard and from another seed. In rev-vdW-DF2 that found a state over 0.1 eV lower (3% of a mean formation energy) in 6 of them, by at most 0.8 eV. The larger ones among them had had about 50 to 65 starts on PET-MAD, where later ones have 112."], "first_starts_that_became_something_else_on_PET-MAD": {"Ti(CH3)Cl2* + CH3C(CH2)CH3*": 8, "Ti(CH3C(CH2)CH3)(CH3)Cl* + Cl*": 5}, "formation_energy_eV": {"reaction": "Ti(solid) + 5 CH4(g) + 2 HCl(g) → Ti(CH3C(CH2)CH3)(CH3)Cl2* + 5.5 H2(g)", "rev-vdW-DF2": -0.71, "r²SCAN+rVV10": -0.62, "optB88-vdW": -0.97, "RPBE": 1.7, "range": "2.67 eV, 267% of their mean size (0.35 eV without RPBE)", "signs": "differ, but only by RPBE's"}, "in_rev-vdW-DF2": {"bonded": "Ti to 4 Al and 1 Ti; C to 1 Al (×3); Cl to 1 Al (×2)", "bonds_to_the_slab_Å": {"Ti1–Al(s)": [2.7, 2.75, 2.92, 2.98], "Ti1–Ti(s)": [2.71], "C2–Al(s)": [2.12], "C5–Al(s)": [2.11], "C14–Al(s)": [2.15], "Cl18–Al(s)": [2.35], "Cl19–Al(s)": [2.36]}, "own_bonds_Å": {"Ti1–C2": 2.43, "C2–C5": 1.55, "C5–C6": 1.53, "C5–C10": 1.53, "Ti1–C14": 2.33, "Ti1–Cl18": 2.48, "Ti1–Cl19": 2.5}, "bader_charge_e": -2.37, "bader_charges_e": {"Ti1": 1.15, "C2": -0.68, "C5": -0.51, "C6": 0.01, "C10": 0.01, "C14": -0.7, "Cl18": -0.78, "Cl19": -0.78}, "work_function_eV": {"clean": 4.29, "with_it": 4.33}, "d_band_centre_of_the_bonded_atoms_when_clean_eV": 1.13, "largest_move_of_a_slab_atom_Å": 0.15, "poses_and_their_eV_above_it_on_the_structures_mesh": [["Ti to 4 Al and 1 Ti; C to 1 Al (×3); Cl to 1 Al (×2)", 0.0], ["Ti to 4 Al and 1 Ti; C to 1 Al (×2); Cl to 1 Al (×2)", 0.26], ["Ti to 4 Al and 1 Ti; C to 1 Al (×2); Cl to 1 Al (×2)", 0.33], ["Ti to 4 Al and 1 Ti; C to 1 Al (×3); Cl to 1 Al (×2)", 0.47]], "structure_Å": "Ti1 0.00 0.00 1.46; C2 -1.66 1.66 2.11; H3 -2.58 1.18 2.48; H4 -0.89 1.42 2.88; C5 -1.85 3.20 2.08; C6 -0.70 3.93 2.78; H7 -0.61 3.58 3.83; H8 0.27 3.76 2.29; H9 -0.87 5.02 2.81; C10 -3.17 3.56 2.77; H11 -3.13 3.26 3.84; H12 -4.03 3.05 2.31; H13 -3.37 4.64 2.74; C14 -1.65 -1.43 2.28; H15 -1.37 -2.46 2.53; H16 -1.21 -0.81 3.11; H17 -2.74 -1.31 2.42; Cl18 1.77 1.46 2.40; Cl19 1.50 -1.77 2.39; Ti(s) 0.20 -0.11 -1.23; Al(s) 2.25 1.29 0.11; Al(s) -1.92 1.26 0.05; Al(s) 2.18 -1.55 0.14; Al(s) -1.87 -1.52 0.14; Al(s) -1.92 4.07 0.15"}, "doubts": ["Some of these results are doubtful; see the notes after them."], "notes_on_the_results": {"doubts": ["In DFT 1 of its 5 starts didn't stay whole, and the lowest of those became Ti(CH3)Cl2* + CH3C(CH2)CH3*, so this minimum may be a high and short-lived one, whose energy is no guide to how strongly the face binds it."]}, "run_times": ["a search for a fragment's poses with the learned potential PET-MAD (103 atoms): 1,926 s on 16 vCPUs (Intel Xeon).", "relaxations with a learned potential, and not DFT (103 atoms): 61 s on one shared H100.", "rev-vdW-DF2 relaxation of a slab, 6 runs (84 to 103 atoms): 24 to 2,092 s each on 16 vCPUs (AMD EPYC, Intel Xeon).", "rev-vdW-DF2 single point on a slab, with a search for lower electronic states, 3 runs (84 to 103 atoms): 22 to 671 s each on 16 vCPUs (AMD EPYC, Intel Xeon).", "r²SCAN+rVV10 single point on a slab, with a search for lower electronic states, 2 runs (84 to 103 atoms): 122 to 258 s each on 16 vCPUs (AMD EPYC, Intel Xeon).", "optB88-vdW single point on a slab, with a search for lower electronic states, 2 runs (84 to 103 atoms): 37 to 63 s each on 16 vCPUs (AMD EPYC).", "RPBE single point on a slab, with a search for lower electronic states, 2 runs (84 to 103 atoms): 27 to 148 s each on 16 vCPUs (AMD EPYC, Intel Xeon).", "rev-vdW-DF2 force constants of an adsorbate by finite differences in the DFT code, 4 runs (103 atoms): 547 to 1,404 s each on 16 vCPUs (AMD EPYC, Intel Xeon)."]}